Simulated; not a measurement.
{"formula": "InGaAsP", "space_group": "R3m", "property": "orbital make-up of the electronic states", "method": {"name": "r²SCAN+rVV10, with Löwdin's projections of the states", "program": "our DFT code", "known_error": "In our tests on 61 crystals, our DFT code and VASP agreed within 0.05 eV on a centre and 1 point on a share nine times in ten, but another choice of orbitals often changes a share by 10 to 60% of itself, and typically moves a centre by 0.1 eV, or by 0.3 for an early metal's d and 0.7 for a metal's p."}, "notes": ["Our DFT code projects the states on free atoms' orbitals, made orthogonal by Löwdin's method, and our own script averages over energy, so counts and shares are approximate.", "A shell's centre is the mean energy of the middle 80% of its filled states, over all its element's atoms, and its marks are the means around their 10% and 90% points. Its count includes its share of the bonds, so a formally empty shell has one too.", "Energies are from the valence-band top, and states are counted down to −17 eV. A shell may have gaps between its marks, so its centre is a mean and needn't be a level. Weight in a distant band can pull a mark far out, and the centre too.", "The shares of the highest filled and the lowest empty state are means over any states that are degenerate with them. Those within 0.3 eV can differ, since a flatter band nearby can outweigh that state.", "The rest of the states lies in shells that aren't named, such as most elements' outer s, or in no orbital, as between the atoms.", "These states are calculated without spin–orbit coupling, which would split In 5p."], "caution": "Some of these results are doubtful; see the notes after them.", "structure": {"cell": {"a": 4.065, "c": 20.116}, "sites": [["In", "3a", 0, 0, 0], ["Ga", "3a", 0, 0, 0.4948], ["As", "3a", 0, 0, 0.6158], ["P", "3a", 0, 0, 0.1266]], "relaxed_in": "r²SCAN+rVV10", "starting_structure": "a calculated one from the Alexandria database"}, "values": {"filled_shells": {"In 5s": {"electrons_per_atom": 1.0, "centre_eV": -6.32, "lower_mark_eV": -11.6, "upper_mark_eV": -3.2}, "In 5p": {"electrons_per_atom": 1.7, "centre_eV": null, "lower_mark_eV": null, "upper_mark_eV": -1.2}, "Ga 4s": {"electrons_per_atom": 1.1, "centre_eV": -7.36, "lower_mark_eV": -11.8, "upper_mark_eV": -4.2}, "Ga 4p": {"electrons_per_atom": 1.8, "centre_eV": null, "lower_mark_eV": null, "upper_mark_eV": -2.0}, "As 4s": {"electrons_per_atom": 1.4, "centre_eV": -10.89, "lower_mark_eV": -13.2, "upper_mark_eV": -6.7}, "As 4p": {"electrons_per_atom": 3.8, "centre_eV": -2.86, "lower_mark_eV": -6.2, "upper_mark_eV": -0.9}, "P 3p": {"electrons_per_atom": 3.7, "centre_eV": -3.39, "lower_mark_eV": -6.5, "upper_mark_eV": -1.5}}, "shares_within_0.3_eV_of_the_valence_band_top_percent": {"As 4p": 73, "P 3p": 13, "In 5p": 11, "Ga 4p": 1, "the rest": 2}, "shares_within_0.3_eV_of_the_conduction_band_bottom_percent": {"Ga 4s": 39, "P 3p": 8, "Ga 4p": 8, "As 4p": 6, "In 5s": 5, "As 4s": 3, "In 5p": 2, "the rest": 30}, "shares_of_the_highest_filled_state_percent": {"As 4p": 75, "P 3p": 14, "In 5p": 8, "the rest": 2}, "shares_of_the_lowest_empty_state_percent": {"Ga 4s": 43, "In 5s": 8, "Ga 4p": 6, "As 4s": 5, "As 4p": 4, "In 5p": 1, "P 3p": 1, "the rest": 33}}, "ground_state": {"method": "r²SCAN+rVV10", "program": "our DFT code", "energy_above_hull_meV_per_atom": 88, "magnetic_order": "none"}, "notes_on_the_results": {"notes": ["Part of In 5p lies far down, among the s bands, which pull its lower mark down to −11.3 eV, and can pull its centre too, which comes out at −4.53 eV, so neither is given as a value.", "Part of Ga 4p lies far down, among the s bands, which pull its lower mark down to −11.2 eV, and can pull its centre too, which comes out at −4.94 eV, so neither is given as a value.", "At the conduction-band bottom the band is so light that few k-points lie near it, so the shares within 0.3 eV of it may be off by 10 points.", "The remaining notes are on the crystal's structure and ground state.", "In r²SCAN+rVV10, a gap as narrow as this crystal's is often half the real one, or less."]}, "run_times": {"this_property": ["Our DFT code, r²SCAN+rVV10 single point with density of states (4 atoms, 9×9×9 k-mesh, 16×16×16 k-mesh for the density of states): 17 s on 16 vCPUs (AMD EPYC)."]}}